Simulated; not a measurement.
{"formula": "ZrGeF6", "space_group": "P2/c", "property": "Seebeck coefficient against doping and temperature", "of": {"carriers": "electrons"}, "method": {"name": "Boltzmann equation at a constant relaxation time, on HSE06's bands with spin–orbit coupling, as our own script fitted them to its levels and r²SCAN's", "program": "The DFT code and BoltzTraP2 26.3.1", "known_error": "In our only tests with gaps over 1 eV in r²SCAN, on three oxides and TiCoSb, whose gaps reach 2.2 eV, it fell short of all 14 measured coefficients, typically by a third."}, "notes": ["BoltzTraP2 interpolated the bands from 137 k-points that symmetry leaves distinct, and misses further points near the edges by about 1 meV.", "Each mass is that of one parabolic band with as many electrons and the same conductivity or Seebeck coefficient.", "The values without an axis are for grains of all orientations side by side. In so low a symmetry the axes are the conductivity's principal ones, which are found anew at each doping and temperature.", "While one sign of carrier conducts, the coefficient depends on how the relaxation time changes with energy, and not on its length. The second set of values has scattering in proportion to the density of states, which in doped crystals missed measurements by more, nearly always falling short, and sometimes had the wrong sign.", "Doping only moves the Fermi level in the static crystal's bands, which is crude at 10²¹ per cm³. Phonon drag and polarons are left out, and whether the crystal can be so doped or so heated isn't calculated.", "The remaining notes are on the crystal's structure and ground state.", "The gap of a halide in r²SCAN+rVV10 is typically 25 to 35% too narrow, by our tests."], "caution": "Some of these results are doubtful; see the notes after them.", "values": {"net_doping_per_cm3": [1e+18, 1e+19, 1e+20, 1e+21], "seebeck_coefficient_microvolt_per_K": {"300 K": [-699, -501, -306, -128], "600 K": [-772, -574, -376, -180], "900 K": [-807, -609, -410, -212]}, "seebeck_coefficient_with_scattering_by_density_of_states_microvolt_per_K": {"300 K": [-634, -436, -240, -65], "600 K": [-726, -528, -330, -139], "900 K": [-788, -590, -392, -201]}, "seebeck_coefficient_by_axis_microvolt_per_K": {"best conducting": {"300 K": [-709, -511, -316, -141], "600 K": [-779, -581, -383, -185], "900 K": [-808, -610, -411, -212]}, "second": {"300 K": [-670, -472, -274, -83], "600 K": [-743, -545, -347, -152], "900 K": [-798, -599, -401, -208]}, "third": {"300 K": [-683, -484, -286, -92], "600 K": [-761, -562, -364, -172], "900 K": [-817, -619, -421, -228]}}, "conductivity_over_relaxation_time_1e18_per_ohm_m_s": {"300 K": [0.0057, 0.057, 0.55, 4.3], "600 K": [0.0032, 0.031, 0.31, 2.7], "900 K": [0.0021, 0.021, 0.2, 1.8]}, "conductivity_over_relaxation_time_by_axis_1e18_per_ohm_m_s": {"best conducting": {"300 K": [0.012, 0.12, 1.2, 10], "600 K": [0.0074, 0.074, 0.73, 6.5], "900 K": [0.005, 0.05, 0.49, 4.5]}, "second": {"300 K": [0.0036, 0.036, 0.34, 2.2], "600 K": [0.0015, 0.015, 0.15, 1.2], "900 K": [0.00092, 0.0091, 0.09, 0.78]}, "third": {"300 K": [0.001, 0.01, 0.1, 0.71], "600 K": [0.00049, 0.0049, 0.048, 0.4], "900 K": [0.00032, 0.0032, 0.032, 0.28]}}, "fermi_level_above_the_conduction_band_bottom_eV": {"300 K": [-0.15, -0.09, -0.03, 0.04], "600 K": [-0.37, -0.25, -0.13, -0.01], "900 K": [-0.61, -0.43, -0.25, -0.07]}, "conductivity_mass_in_electron_masses": {"300 K": [4.9, 5.0, 5.1, 6.5], "600 K": [8.9, 9.0, 9.1, 10], "900 K": [14, 14, 14, 15]}, "seebeck_mass_in_electron_masses": {"300 K": [4.9, 4.9, 4.9, 4.9], "600 K": [4.3, 4.3, 4.3, 4.0], "900 K": [3.8, 3.8, 3.8, 3.5]}, "highest_power_factor_over_relaxation_time_1e10_W_per_m_K2_s": {"300 K": 7.7, "600 K": 8.8, "900 K": 8.3}, "doping_at_that_power_factor_per_cm3": {"300 K": 5e+20, "600 K": 8e+20, "900 K": 1e+21}, "seebeck_coefficient_at_that_power_factor_microvolt_per_K": {"300 K": -172, "600 K": -196, "900 K": -212}, "gap_of_these_bands_eV": 5.8}, "structure": {"cell": {"a": 6.422, "b": 5.195, "c": 7.114, "beta": 118.74}, "sites": [["Zr", "2e", 0, 0.0363, 0.25], ["Ge", "2f", 0.5, 0.5902, 0.25], ["F", "4g", 0.105, 0.1963, 0.0173], ["F", "4g", 0.2424, 0.3112, 0.4174], ["F", "4g", 0.3256, 0.15, 0.8053]], "relaxed_in": "r²SCAN+rVV10", "starting_structure": "a guess, made by putting other elements into another crystal's structure, and relaxing or resizing it with learned potentials"}, "ground_state": {"method": "r²SCAN+rVV10", "program": "dft", "energy_above_hull_meV_per_atom": 18, "magnetic_order": "none"}, "notes_on_the_results": {"notes": ["The bands are r²SCAN's, corrected by a fit to HSE06's own levels at 41 k-points. Near the edges the fit misses a point that is left out of it by about 1 meV, on average.", "The bands have a gap of 5.80 eV, against a gap of 4.84 eV in r²SCAN with spin–orbit coupling.", "Within 0.3 eV of their bottom, the conduction bands have minima at the zone-boundary point k = (0.5, 0, 0) (one valley) and at the zone-boundary point k = (0.5, 0.5, 0) (one valley, 0.16 eV higher). Here k is in the reciprocal axes of the conventional cell. Valleys with a barrier of under 15 meV between them count as one.", "The highest power factor is sought among the dopings of 10¹⁷ to 10²¹ per cm³ that give the coefficient the carriers' own sign, and leave the Fermi level within 0.5 eV of the gap. At 900 K it is still rising at one of those limits.", "The remaining notes are on the crystal's structure and ground state.", "An estimate puts this formula's other structure higher. It rests on a stored DFT result in the DFT code's r²SCAN, shifted by a fit to the scale of the DFT code's r²SCAN+rVV10. Only the shift depends on a structure that a learned potential relaxed."]}, "run_times": {"this_property": ["r²SCAN single point (16 atoms, 48 k-points): 9 s on 4 vCPUs (AMD EPYC).", "r²SCAN single point (16 atoms, 192 k-points): 7 s on 16 vCPUs (AMD EPYC).", "r²SCAN single point with band energies (16 atoms, 48 k-points, bands at 104 k-points): 9 s on 16 vCPUs (AMD EPYC).", "r²SCAN single point with band energies (16 atoms, 48 k-points, bands at 18 k-points): 10 s on 4 vCPUs (AMD EPYC).", "r²SCAN+SOC single point with band energies, 4 runs (16 atoms, 48 k-points): from 10 s (bands at 11 k-points) to 84 s (bands at 105 k-points) on 16 vCPUs, summing to 2.0 min.", "Gaussian-process model of a hybrid's correction to the bands, 3 runs: 1 s each on 4 vCPUs (AMD EPYC), summing to 3 s.", "HSE06+SOC single point with band energies, 2 runs (16 atoms, 24 k-points, light settings): 85 s (bands at 12 k-points) and 4.2 min (bands at 18 k-points) on 16 vCPUs.", "BoltzTraP2, band interpolation and Boltzmann transport (16 atoms, 8 bands, 137 irreducible k-points): 4 s on 4 vCPUs (AMD EPYC).", "BoltzTraP2, band interpolation and search for valleys (16 atoms, 8 bands, 137 irreducible k-points): 3 s on 4 vCPUs (AMD EPYC).", "Together these used 2.1 vCPU-hours."]}}